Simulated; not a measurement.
{"reaction": "[In(C₃H₄N₂)₂(H₂O)₄]³⁺ ⇌ [In(C₃H₄N₂)₂(OH)(H₂O)₃]²⁺ + H⁺", "what": "Loss of a proton from In(III) with 2 × pyrazole, at a net charge of +3", "ligand": {"name": "pyrazole", "as_a_neutral_molecule": "C₃H₄N₂", "SMILES_without_its_movable_protons,_and_with_its_donors_numbered": "c1cc[n-:1][n:2]1"}, "about": "An equilibrium in water at 25 °C and infinite dilution, of the sort that decides what wet etches, cleans and polishes dissolve and keep in solution. A complex here has one central atom, and is given in its lowest form found, with whatever number of bound waters that has. Ions and ligands are crossed to fill series, so many of these species would really precipitate, polymerise or react further, or form too slowly to be seen, and none of that is considered.", "series": ["Loss of a proton from M(III) with 2 × pyrazole, at a net charge of +3", "Loss of a proton from In(III) with 2 × L, at a net charge of +3", "Loss of a proton from In(III) with n × pyrazole, at a net charge of +3", "Loss of a proton from In(III) with 2 × pyrazole, at a net charge of q"], "method": {"solvent": "There are two models of the water, both inside a continuum. The fuller one gives each solute 12 explicit outer waters, beyond any that are bound to its centre. The other has no outer waters. The continuum has no hydrogen bonds, and hydrates small or highly charged ions too weakly, so without outer waters a reaction that neutralises charge is often too favourable by many powers of ten.", "structures": "The learned potential OrbMol-v2, with a cheap continuum and corrections from DFT, searched the number of bound waters, the donors, the protons' places, the shape and the conformation. The lowest forms were then relaxed in B3LYP-D4 by PySCF, in C-PCM water with SMD's radii, with def2-SVP on H to F, def2-TZVP on heavier atoms (less the main groups' f functions), and diffuse functions on N, chalcogens and halogens. They were ranked by their free energy in ωB97M-V, the main method, less 8 kJ/mol for each bound water, which is our estimate of its gain from outer waters. The lowest was given outer waters, as were any close second and any likely form with one or two more bound waters, which may last only among outer ones. The lowest of those was then taken, by that method and the potential's vibrations, or by DFT's own where those were in doubt. It's used in every method. The model with no outer waters uses the form from which that cluster was begun, which needn't be its own lowest. Except under its clusters, a species is described below as it is with no outer waters.", "outer_waters": "The learned potential searched about 250 arrangements of the outer waters on that form, and B3LYP-D4 relaxed the whole of the likeliest cluster in which the solute keeps its protons and ligands. Its vibrations are from one-sided differences of DFT's forces, less the potential's estimate of their anharmonic error. A solute X has the chemical potential of X(H₂O)₁₂, less that of (H₂O)₁₂ at a twelfth of the liquid's concentration. One minimum so stands for the liquid's many arrangements. Bound waters may come off as it relaxes, which leaves more than 12 outer ones, and those further ones are subtracted at water's own chemical potential. The solute's conformation isn't searched again among the waters, so it may keep an inner hydrogen bond that they would really open. A free ligand, or an ion with only water's ligands, usually has the mean of two or three independent searches. Any CCSD(T) value with outer waters is ωB97M-V's, plus what CCSD(T) changes in the reaction without them, in which each proton is for this counted as H₃O⁺ less H₂O. There is none if a species has another form among the waters.", "free_energies": "All methods share the terms for nuclear motion: a rigid rotor with B3LYP-D4's unscaled harmonic vibrations, from differences of its forces, with Grimme's free-rotor entropy for modes under about 100 cm⁻¹. Small imaginary wavenumbers, which waters' nearly free turns often give, count as real. The terms include the spin's multiplicity and the symmetry number, which for a complex and its clusters is that of its donors on the nearest ideal polyhedron, halved if it's chiral and its ligand isn't. A linear complex has the whole molecule's, if that is larger. Other forms, conformers and orbital degeneracy aren't counted. Solutes are at 1 mol/L, and water is the pure liquid.", "energies": "Final energies are single points by PySCF, in the def2-TZVPD basis with density fitting, in SMD's continuum of water at 25 °C, with SMD18's radii for Br and I and at least 2 Å for each metal. Elements past Kr have def2's scalar-relativistic core potentials, and there is no other relativity, no spin–orbit coupling and no counterpoise correction. The second continuum is C-PCM, with 1.2 times the van der Waals radii (1.32 Å for H, and at least 2.4 Å for metals) and no surface tensions. The values in a vacuum are on the same structures. There most ions with two or more negative charges don't bind their last electrons, which only the basis holds in.", "water": "With outer waters, a water molecule's chemical potential is the step from (H₂O)₁₂ to (H₂O)₁₃, by the means of about 16 searches of each. Without them, it's that of one molecule in the continuum, at 55.34 mol/L.", "protons": "With outer waters, the proton's chemical potential is calculated, as the step from (H₂O)₁₂ to H⁺(H₂O)₁₂. Without them it isn't calculated: its hydration free energy is −1112.5 kJ/mol, which Tissandier and colleagues derived from measurements (as given by Kelly, Cramer and Truhlar, J. Phys. Chem. B 111, 408).", "properties": "Charges, spins and Wiberg's bond orders are of ωB97M-V's orbitals in SMD, in intrinsic atomic orbitals that are built on the free atoms' Hartree–Fock orbitals. The frontier levels are that calculation's too, where the lowest empty one is often a diffuse state, and the dipole is about the centre of mass.", "tests": "Of 464 species that were searched again with twice the starts, 13 came out over 14 kJ/mol lower with outer waters, which is 2.5 powers of ten in a constant, and 13 as much higher. The largest fall was 25 kJ/mol. Of 925 searches of outer waters on ions that had several, 1 ended over 25 kJ/mol above their middle one, or the lower of two. Such a stray is left out, but wouldn't be noticed in a complex with a ligand, which nearly always has only one. In 189 reactions with no outer waters, ωB97M-V/def2-QZVPPD was 2.9 kJ/mol from the main method on average (4.2% of their free energies' mean size). In 189 reactions with no outer waters, ωB97M-V by Psi4 was 0.9 kJ/mol from the main method on average (1.3% of their free energies' mean size).", "runs": "The runs below include those on rival forms, whose warnings needn't apply to the forms that are used."}, "results": [{"model": "with 12 outer waters", "equation": "[In(C₃H₄N₂)₂(H₂O)₄]³⁺ ⇌ [In(C₃H₄N₂)₂(OH)(H₂O)₃]²⁺ + H⁺", "known_error": "Against 183 pKa values of complexes and oxoacids that were measured, or follow from measured constants, ωB97M-V's values with 12 outer waters were 1.6 powers of ten off on average (26% of their mean size), with a mean error of −0.3. The other methods' average misses were: PBE0-D3(BJ) 2.2, r²SCAN-D4 2.6, CCSD(T) 2.1 (on 81). Between like-charged cases that differ only in the ion or the ligand, the 1548 changes were off by 55% of their measured mean size, and 90% of the 1221 of a power of ten or more had the right sign. Within one oxidation state, the 563 changes were off by 80% of their measured mean size, and 85% of the 362 of a power of ten or more had the right sign. The check of ωB97M-V, whose marks were 2 powers of ten, 50% and 85%, was missed. For the 15 with this case's charges, the mean error was −0.6, with a standard deviation of 1.4. For the 5 with this ion, the mean error was +0.8, with a standard deviation of 1.8. Too few have this ligand to give an error for those.", "scatter": "Independent searches of one solute's outer waters scatter by about 6 kJ/mol, which here is a standard deviation of about 1.4 in the value.", "pKa": {"ωB97M-V": 1.9, "PBE0-D3(BJ)": 0.2, "r²SCAN-D4": -0.2}, "agreement": "The 3 methods differ in sign, and span 2.1, or 111% of ωB97M-V's value. They share the structures and the model of the water, whose errors aren't in that spread."}, {"model": "with no outer waters", "equation": "[In(C₃H₄N₂)₂(H₂O)₄]³⁺ ⇌ [In(C₃H₄N₂)₂(OH)(H₂O)₃]²⁺ + H⁺", "known_error": "Against 184 pKa values of complexes and oxoacids that were measured, or follow from measured constants, ωB97M-V's values with no outer waters were 3.7 powers of ten off on average (61% of their mean size), with a mean error of −1.6. The other methods' average misses were: PBE0-D3(BJ) 3.7, r²SCAN-D4 3.6, LC-ωPBE-D3(BJ) 3.8, CCSD(T) 4.3 (on 98). Between like-charged cases that differ only in the ion or the ligand, the 1583 changes were off by 91% of their measured mean size, and 87% of the 1256 of a power of ten or more had the right sign. Within one oxidation state, the 564 changes were off by 118% of their measured mean size, and 85% of the 363 of a power of ten or more had the right sign. The check of ωB97M-V, whose marks were 2 powers of ten, 50% and 85%, was missed. For the 15 with this case's charges, the mean error was −6.8, with a standard deviation of 3.8. For the 5 with this ion, the mean error was −3.0, with a standard deviation of 2.6. Too few have this ligand to give an error for those.", "pKa": {"ωB97M-V": -1.2, "PBE0-D3(BJ)": 1.4, "r²SCAN-D4": -0.2, "LC-ωPBE-D3(BJ)": 2.0}, "agreement": "The 4 methods differ in sign, and span 3.2, or 267% of ωB97M-V's value. They share the structures and the model of the water, whose errors aren't in that spread.", "in_another_continuum": {"ωB97M-V in C-PCM": -6.6}}], "free_energy's_parts_kJ_per_mol": {"ωB97M-V energy in a vacuum": 268.5, "ωB97M-V SMD solvation": 891.9, "the protons' cited hydration": -1112.5, "B3LYP-D4 nuclear motion, with spin and symmetry": -54.7, "total with no outer waters": -6.8, "ωB97M-V change to the model with outer waters": 17.7, "total with 12 outer waters": 10.9}, "species": [{"species": "[In(C₃H₄N₂)₂(H₂O)₄]³⁺", "spin": "singlet", "coordination_number": 6, "shape": "octahedral", "opposite_each_other": ["H₂O and H₂O", "H₂O and ring N of C₃H₄N₂", "H₂O and ring N of C₃H₄N₂"], "bonds_to_the_centre": [{"donor": "ring N of C₃H₄N₂", "B3LYP-D4_lengths_Å": [2.183, 2.189], "ωB97M-V_bond_orders": [0.43, 0.43]}, {"donor": "H₂O", "B3LYP-D4_lengths_Å": [2.216, 2.226, 2.236, 2.244], "ωB97M-V_bond_orders": [0.31, 0.31, 0.3, 0.29]}], "ωB97M-V_charges_e": {"In": 1.63, "C₃H₄N₂, on average": 0.3, "H₂O, on average": 0.19}, "the_ligands'_movable_protons_are_on": {"ring N": 2}, "most_positive_proton": {"on": "O", "ωB97M-V_charge_e": 0.447, "B3LYP-D4_bond_length_Å": 0.974}, "ωB97M-V_levels_eV": {"highest filled": -10.232, "lowest empty": -0.003}, "ωB97M-V_dipole_D": 14.24, "ωB97M-V_SMD_solvation_energy_kJ_per_mol": -1690.8, "B3LYP-D4_zero_point_energy_kJ_per_mol": 645.5, "symmetry_number": 2, "searched": {"relaxations by the learned potential": 440, "constitutions ranked by DFT": 15, "forms that DFT began to relax": 9}, "other_forms": [{"form": "[In(C₃H₄N₂)₂(H₂O)₅]³⁺", "spin": "singlet", "shape": "pentagonal bipyramidal", "donors": {"ring N of C₃H₄N₂": 2, "H₂O": 5}, "the_ligands'_movable_protons_are_on": {"ring N": 2}, "free_energy_above_it_with_no_outer_waters_kJ_per_mol": {"ωB97M-V": 13.6, "PBE0-D3(BJ)": 19.2, "r²SCAN-D4": 11.3, "LC-ωPBE-D3(BJ)": 21.7}}], "B3LYP-D4_harmonic_wavenumbers_cm⁻¹": "28i 33 38 56 58 83 92 109 111 115 124 133 135 140 155 156 163 201 203 218 231 318 338 356 375 459 474 484 488 585 586 628 629 641 644 664 676 677 689 786 788 903 904 920 920 944 946 962 964 1056 1059 1074 1075 1138 1141 1208 1212 1293 1294 1397 1398 1444 1444 1528 1530 1563 1563 1579 1580 1582 1591 3263 3267 3272 3274 3284 3285 3566 3568 3717 3718 3721 3723 3792 3793 3796 3798", "B3LYP-D4_atoms_Å": "In 0.000 0.000 0.000; C 4.076 -0.140 -1.442; C 4.243 0.974 -0.623; C 2.986 1.190 -0.041; N 2.118 0.266 -0.482; N 2.795 -0.531 -1.329; H 4.769 -0.675 -2.089; H 5.151 1.550 -0.470; H 2.662 1.955 0.662; C 0.081 2.663 3.393; C -0.230 3.640 2.451; C -0.334 2.954 1.234; N -0.103 1.646 1.430; N 0.148 1.488 2.743; H 0.255 2.718 4.466; H -0.362 4.705 2.625; H -0.559 3.324 0.236; O 0.084 -1.784 -1.345; O 0.416 -1.350 1.744; O -2.160 -0.455 0.283; O -0.669 1.223 -1.723; H 2.321 -1.313 -1.783; H 0.353 0.561 3.118; H -0.525 -1.764 -2.104; H -0.053 -2.643 -0.906; H 1.276 -1.805 1.731; H -0.254 -2.037 1.909; H -2.503 -0.283 1.179; H -2.420 -1.367 0.064; H -0.101 1.177 -2.512; H -1.576 1.049 -2.028", "forms_compared_with_outer_waters": {"about": "Each is from its own search, and as DFT left it. Their free energies are by ωB97M-V and the learned potential's vibrations, and are unsure by about 10 kJ/mol. ", "forms": [{"form": "[In(C₃H₄N₂)₂(H₂O)₄]³⁺", "spin": "singlet", "shape": "octahedral", "donors": {"ring N of C₃H₄N₂": 2, "H₂O": 4}, "the_ligands'_movable_protons_are_on": {"ring N": 2}, "free_energy_kJ_per_mol": 0}, {"form": "[In(C₃H₄N₂)₂(H₂O)₅]³⁺", "spin": "singlet", "shape": "capped trigonal prismatic", "donors": {"ring N of C₃H₄N₂": 2, "H₂O": 5}, "the_ligands'_movable_protons_are_on": {"ring N": 2}, "free_energy_kJ_per_mol": 17}]}, "its_clusters_with_outer_waters": [{"hydrogen_bonds_given_to_the_outer_waters": 9, "hydrogen_bonds_taken_from_them": 1, "ωB97M-V_charge_on_them_e": 0.71, "B3LYP-D4_bonds_to_the_centre_Å": {"ring N of C₃H₄N₂": [2.215, 2.221], "H₂O": [2.209, 2.212, 2.221, 2.235]}, "ωB97M-V_chemical_potential_less_that_with_no_outer_waters_kJ_per_mol": -52.7}], "the_first_cluster's_B3LYP-D4_atoms_Å": "In 0.000 0.000 0.000; C 4.139 0.020 -1.283; C 4.237 1.218 -0.579; C 2.952 1.440 -0.061; N 2.133 0.445 -0.430; N 2.868 -0.404 -1.170; H 4.872 -0.553 -1.848; H 5.119 1.842 -0.458; H 2.581 2.258 0.553; C -1.351 3.490 2.234; C -0.683 4.190 1.232; C -0.176 3.200 0.379; N -0.513 1.985 0.839; N -1.222 2.179 1.968; H -1.905 3.829 3.107; H -0.580 5.267 1.134; H 0.412 3.295 -0.532; O 0.466 -1.927 -1.000; O 0.572 -0.855 1.955; O -2.075 -0.643 0.418; O -0.666 0.698 -2.016; H 2.433 -1.260 -1.519; H -1.647 1.378 2.467; H -0.014 -2.035 -1.864; H 0.345 -2.739 -0.433; H 1.411 -1.391 1.874; H -0.100 -1.506 2.289; H -2.296 -0.549 1.389; H -2.275 -1.582 0.137; H -0.627 -0.065 -2.654; H -1.631 0.915 -1.970; O -4.971 -1.215 3.154; H -4.639 -2.029 2.705; H -5.618 -0.831 2.543; O -1.056 -2.839 2.815; H -2.004 -3.045 2.640; H -0.832 -3.230 3.694; O -2.716 -3.048 -0.492; H -1.911 -3.560 -0.667; H -3.054 -2.746 -1.371; O 0.144 -2.337 -5.818; H 0.710 -3.125 -5.820; H 0.684 -1.647 -6.234; O -3.469 -1.813 -2.799; H -4.216 -2.033 -3.375; H -3.614 -0.888 -2.490; O -3.675 -3.382 2.059; H -4.011 -4.274 2.234; H -3.480 -3.352 1.094; O -2.482 -0.151 3.008; H -1.964 -0.870 3.409; H -3.430 -0.412 3.138; O 0.347 -3.930 0.739; H -0.212 -3.651 1.509; H 0.120 -4.852 0.547; O -0.773 -1.648 -3.329; H -1.745 -1.800 -3.316; H -0.439 -1.901 -4.223; O -3.355 0.692 -1.625; H -4.016 1.389 -1.499; H -3.138 0.341 -0.733; O -0.402 -3.916 5.247; H 0.336 -4.544 5.188; H -0.101 -3.249 5.886; O 2.607 -2.571 1.674; H 1.998 -3.224 1.264; H 3.246 -2.346 0.980"}, {"species": "[In(C₃H₄N₂)₂(OH)(H₂O)₃]²⁺", "spin": "singlet", "coordination_number": 6, "shape": "octahedral", "opposite_each_other": ["H₂O and H₂O", "H₂O and ring N of C₃H₄N₂", "OH and ring N of C₃H₄N₂"], "bonds_to_the_centre": [{"donor": "ring N of C₃H₄N₂", "B3LYP-D4_lengths_Å": [2.209, 2.231], "ωB97M-V_bond_orders": [0.4, 0.38]}, {"donor": "OH", "B3LYP-D4_lengths_Å": [2.067], "ωB97M-V_bond_orders": [0.57]}, {"donor": "H₂O", "B3LYP-D4_lengths_Å": [2.274, 2.277, 2.303], "ωB97M-V_bond_orders": [0.27, 0.27, 0.25]}], "ωB97M-V_charges_e": {"In": 1.57, "C₃H₄N₂, on average": 0.26, "H₂O, on average": 0.17, "OH": -0.61}, "the_ligands'_movable_protons_are_on": {"ring N": 2}, "most_positive_proton": {"on": "O", "ωB97M-V_charge_e": 0.441, "B3LYP-D4_bond_length_Å": 0.973}, "ωB97M-V_levels_eV": {"highest filled": -10.037, "lowest empty": 0.158}, "ωB97M-V_dipole_D": 7.2, "ωB97M-V_SMD_solvation_energy_kJ_per_mol": -798.9, "B3LYP-D4_zero_point_energy_kJ_per_mol": 610.7, "symmetry_number": 1, "searched": {"relaxations by the learned potential": 220, "constitutions ranked by DFT": 18, "forms that DFT began to relax": 9}, "other_forms": [{"form": "[In(C₃H₄N₂)₂(OH)(H₂O)₄]²⁺", "spin": "singlet", "shape": "pentagonal bipyramidal", "donors": {"ring N of C₃H₄N₂": 2, "OH": 1, "H₂O": 4}, "the_ligands'_movable_protons_are_on": {"ring N": 2}, "free_energy_above_it_with_no_outer_waters_kJ_per_mol": {"ωB97M-V": 18.3, "PBE0-D3(BJ)": 24.1, "r²SCAN-D4": 16.7, "LC-ωPBE-D3(BJ)": 25.9}}, {"form": "[In(C₃H₄N₂)₂(OH)(H₂O)₂]²⁺", "spin": "singlet", "shape": "trigonal bipyramidal", "donors": {"ring N of C₃H₄N₂": 2, "OH": 1, "H₂O": 2}, "the_ligands'_movable_protons_are_on": {"ring N": 2}, "free_energy_above_it_with_no_outer_waters_kJ_per_mol": {"ωB97M-V": 22.5, "PBE0-D3(BJ)": 17.2, "r²SCAN-D4": 26.4, "LC-ωPBE-D3(BJ)": 15.8}}], "B3LYP-D4_harmonic_wavenumbers_cm⁻¹": "32 35 40 50 67 73 82 89 99 106 111 126 137 142 151 156 194 203 208 220 228 289 313 322 454 457 465 506 593 596 607 611 638 641 645 697 701 769 785 787 899 901 922 922 941 943 958 961 1052 1058 1070 1073 1133 1143 1205 1209 1286 1295 1398 1401 1440 1445 1523 1529 1561 1563 1573 1575 1588 3260 3267 3270 3274 3282 3285 3512 3546 3728 3730 3733 3804 3804 3808 3808", "B3LYP-D4_atoms_Å": "In 0.000 0.000 0.000; C -1.140 1.259 3.987; C -0.145 0.379 4.406; C 0.407 -0.136 3.224; N -0.213 0.400 2.162; N -1.147 1.240 2.643; H -1.833 1.888 4.541; H 0.139 0.143 5.428; H 1.207 -0.859 3.084; C -2.711 -3.283 -0.754; C -2.941 -3.297 0.619; C -2.148 -2.258 1.132; N -1.486 -1.658 0.134; N -1.837 -2.290 -0.999; H -3.101 -3.899 -1.562; H -3.594 -3.969 1.171; H -2.020 -1.916 2.158; O 1.711 -1.412 0.497; O 1.442 1.759 -0.097; O -1.637 1.613 -0.151; O 0.137 -0.403 -2.022; H -1.740 1.757 1.991; H -1.428 -1.970 -1.881; H 2.039 -1.876 -0.292; H 2.493 -0.996 0.900; H 2.095 1.686 -0.815; H 1.957 1.920 0.713; H -1.360 2.430 -0.600; H -2.441 1.315 -0.611; H 0.103 0.414 -2.542", "forms_compared_with_outer_waters": {"about": "Each is from its own search, and as DFT left it. Their free energies are by ωB97M-V and the learned potential's vibrations, and are unsure by about 10 kJ/mol. ", "forms": [{"form": "[In(C₃H₄N₂)₂(OH)(H₂O)₃]²⁺", "spin": "singlet", "shape": "octahedral", "donors": {"ring N of C₃H₄N₂": 2, "H₂O": 3, "OH": 1}, "the_ligands'_movable_protons_are_on": {"ring N": 2}, "free_energy_kJ_per_mol": 0}, {"form": "[In(C₃H₄N₂)₂(OH)(H₂O)₄]²⁺", "spin": "singlet", "shape": "pentagonal bipyramidal", "donors": {"ring N of C₃H₄N₂": 2, "OH": 1, "H₂O": 4}, "the_ligands'_movable_protons_are_on": {"ring N": 2}, "free_energy_kJ_per_mol": 24}]}, "its_clusters_with_outer_waters": [{"hydrogen_bonds_given_to_the_outer_waters": 9, "hydrogen_bonds_taken_from_them": 3, "ωB97M-V_charge_on_them_e": 0.46, "B3LYP-D4_bonds_to_the_centre_Å": {"ring N of C₃H₄N₂": [2.241, 2.272], "OH": [2.11], "H₂O": [2.215, 2.256, 2.265]}, "ωB97M-V_chemical_potential_less_that_with_no_outer_waters_kJ_per_mol": -42.1}], "the_first_cluster's_B3LYP-D4_atoms_Å": "In 0.000 0.000 0.000; C -0.228 0.578 4.343; C 0.605 -0.537 4.373; C 0.809 -0.865 3.025; N 0.141 -0.008 2.236; N -0.486 0.858 3.053; H -0.649 1.190 5.139; H 1.008 -1.040 5.248; H 1.390 -1.673 2.587; C -2.985 -3.235 -0.435; C -2.857 -3.313 0.949; C -1.942 -2.301 1.281; N -1.547 -1.655 0.173; N -2.185 -2.241 -0.857; H -3.589 -3.803 -1.140; H -3.351 -4.008 1.623; H -1.554 -2.016 2.255; O 1.619 -1.570 0.065; O 1.512 1.672 0.218; O -1.627 1.501 0.090; O 0.108 0.025 -2.107; H -1.024 1.674 2.706; H -2.132 -1.834 -1.810; H 1.822 -1.821 -0.870; H 2.461 -1.147 0.395; H 2.029 1.928 -0.591; H 1.132 2.519 0.571; H -1.355 2.349 -0.352; H -2.425 1.202 -0.439; H 0.280 0.930 -2.442; O 4.241 -0.084 -2.019; H 5.041 -0.274 -2.531; H 3.541 -0.705 -2.347; O -1.067 3.769 -1.298; H -1.994 3.802 -1.642; H -0.501 3.431 -2.033; O -3.663 3.503 -2.152; H -3.806 2.566 -1.881; H -4.335 4.013 -1.675; O 2.075 -1.608 -2.609; H 1.289 -0.974 -2.569; H 1.899 -2.249 -3.313; O -2.157 -0.678 -3.156; H -2.105 -0.896 -4.097; H -1.238 -0.370 -2.862; O -3.694 0.824 -1.437; H -3.284 0.274 -2.144; H -4.295 0.232 -0.925; O -1.694 3.361 2.698; H -2.499 3.416 2.161; H -0.980 3.711 2.116; O 3.783 -0.133 0.742; H 4.103 -0.087 -0.187; H 3.221 0.659 0.837; O 0.364 4.018 0.977; H -0.144 4.139 0.139; H 0.926 4.801 1.074; O 3.029 2.331 -1.920; H 3.559 1.501 -2.042; H 3.668 3.042 -1.757; O 0.622 2.630 -3.124; H 1.563 2.619 -2.825; H 0.640 2.796 -4.078; O -5.297 -0.803 0.106; H -5.745 -0.299 0.803; H -4.755 -1.453 0.583"}], "run_times": ["a search by a learned potential (OrbMol-v2, with a cheap continuum), with single points and forces by B3LYP-D4 in C-PCM water in PySCF, 3 runs (33 to 34 atoms): 837 to 952 s each on 16 vCPUs (AMD EPYC).", "relaxation of the likeliest forms by B3LYP-D4 in C-PCM water, in PySCF, 2 runs (33 to 34 atoms): 1,103 to 1,483 s each on 16 vCPUs (AMD EPYC).", "a search by a learned potential (OrbMol-v2, with a cheap continuum), with single points by B3LYP-D4 in C-PCM water in PySCF (3 atoms): 18 s on 8 vCPUs (AMD EPYC).", "relaxation of the likeliest forms by B3LYP-D4 in C-PCM water, in PySCF (3 atoms): 17 s on 4 vCPUs (AMD EPYC).", "vibrations by B3LYP-D4 in C-PCM water, in PySCF (3 atoms): 5 s on 4 vCPUs (AMD EPYC).", "def2-TZVPD single points in PySCF, in four functionals in SMD water, and in ωB97M-V also in C-PCM and a vacuum (3 atoms): 11 s on 4 vCPUs (AMD EPYC).", "def2-TZVPD single points in PySCF, in four functionals in SMD water, and in ωB97M-V also in C-PCM and a vacuum, 8 runs (27 to 34 atoms): 867 to 1,473 s each on 8 vCPUs (AMD EPYC, Intel Xeon).", "vibrations by B3LYP-D4 in C-PCM water, in PySCF, 3 runs (27 to 31 atoms): 1,076 to 1,819 s each on 16 vCPUs (AMD EPYC, Intel Xeon).", "vibrations by B3LYP-D4 in C-PCM water, in PySCF, 2 runs (33 to 34 atoms): 970 to 1,037 s each on 32 vCPUs (AMD EPYC).", "a search of outer waters by a learned potential (OrbMol-v2, with a cheap continuum), 4 runs (66 to 70 atoms): 1,055 to 1,914 s each on 32 vCPUs (AMD EPYC, Intel Xeon).", "relaxation with outer waters by B3LYP-D4 in C-PCM water, in PySCF, 4 runs (66 to 70 atoms): 994 to 1,384 s each on 32 vCPUs (AMD EPYC, Intel Xeon).", "def2-TZVPD single points in PySCF, in three functionals in SMD water, 2 runs (66 to 67 atoms): 1,204 to 1,362 s each on 32 vCPUs (AMD EPYC).", "def2-TZVPD single points in PySCF, in three functionals in SMD water, 2 runs (69 to 70 atoms): 1,045 to 1,167 s each on 60 vCPUs (AMD EPYC, Intel Xeon).", "vibrations with outer waters by B3LYP-D4 in C-PCM water, in PySCF, 8 runs (66 to 67 atoms): 3,056 to 7,503 s each on 32 vCPUs (AMD EPYC, Intel Xeon)."]}